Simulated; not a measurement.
{"formula": "AgAuTe2", "space_group": "C2/m", "property": "Bader charges", "method": {"name": "r²SCAN+rVV10, with Bader's analysis of the density", "program": "our DFT code", "known_error": "In our tests on over 100 crystals, our DFT code's and VASP's mean charges of an element differed by 0.01 e in the median, and by about 0.3 e at most, in perchlorates, where our DFT code's match a calculation with all the electrons."}, "notes": ["A Bader charge is not an oxidation state: in a salt it's usually smaller, and in an alloy it also counts how the atoms share the space.", "Our own script averages the atoms' charges, and gives any maximum of the density on a bond between two like atoms of a non-metal or metalloid to those atoms.", "Electrons between the atoms, as in an electride, count as an atom's unless the density has a maximum there.", "The values leave out spin–orbit coupling."], "structure": {"cell": {"a": 7.434, "b": 4.093, "c": 7.002, "beta": 110.66}, "sites": [["Ag", "2a", 0, 0, 0], ["Au", "2d", 0, 0.5, 0.5], ["Te", "4i", 0.2959, 0, 0.7471]], "relaxed_in": "r²SCAN+rVV10", "starting_structure": "a calculated one from the Alexandria database"}, "values": {"mean_charges_e": {"Ag": 0.12, "Au": -0.19, "Te": 0.04}, "mean_basin_volumes_Å3": {"Ag": 20.3, "Au": 23.4, "Te": 28.0}}, "ground_state": {"method": "r²SCAN+rVV10", "program": "our DFT code", "energy_above_hull_meV_per_atom": 63, "magnetic_order": "none"}, "run_times": {"this_property": ["Our DFT code, r²SCAN+rVV10 single point with Bader charges (4 atoms, 2,048 k-points): 17 s on 16 vCPUs (Intel Xeon)."]}}